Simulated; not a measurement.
{"formula": "Ba5Mo2O10", "space_group": "Cc", "property": "piezoelectric response", "method": {"name": "r²SCAN+U (U = 2.7 eV on Mo), from the Berry phases and stresses of strained cells, the Born charges and the vibrations at Γ, at 0 K, with those charges from Berry phases, and with the electronic permittivity in PBEsol+U (U = 4.38 eV on Mo), in its magnetic order", "program": "dft", "known_error": "In our tests of r²SCAN on three crystals like wurtzite, d₃₃ was 2 to 20% from the measured one, and a soft crystal's coefficients, or those whose electrons' and atoms' parts largely cancel, can be much further off; none of those tests was on a magnet."}, "notes": ["The coefficients are the independent ones of one domain, in Voigt's notation, with x along a and y in the plane of a and b. e is for a held strain, and d for a free crystal. Both change sign in the inverted crystal.", "The remaining notes are on the crystal's structure and ground state.", "The gap in r²SCAN+U may be too narrow, but a U on Mo or W can also open a gap in a crystal that is really a metal.", "r²SCAN+U can choose the wrong magnetic order, or give one to a crystal that really has none.", "A U can give moments to a compound with one d electron that really has none, as it does the metal SrVO₃, and VO₂, whose ions really pair."], "caution": "Some of these results are doubtful; see the notes after them.", "values": {"largest_longitudinal_e_C_per_m2": 1.01, "largest_longitudinal_d_pC_per_N": 11.9, "largest_shear_d_pC_per_N": 19.9, "size_of_hydrostatic_d_pC_per_N": 5.1, "largest_longitudinal_g_mV_m_per_N": 48.2, "largest_thickness_coupling_k2_percent": 3.6, "largest_shear_thickness_coupling_k2_percent": 5.7, "largest_clamped_film_e31f_C_per_m2": 1.06, "largest_harvesting_figure_GPa": 4.7, "e_C_per_m2": {"e11": 0.88, "e12": 0.27, "e13": -0.45, "e15": 0.42, "e24": 0.3, "e26": -0.33, "e31": 0.19, "e32": 0.17, "e33": 0.02, "e35": -0.02}, "d_pC_per_N": {"d11": 9.8, "d12": 2.5, "d13": -7.6, "d15": 13.4, "d24": 11.6, "d26": -12.9, "d31": 1.7, "d32": 1.3, "d33": -0.9, "d35": -1.0}, "elastic_constants_GPa": {"C11": 109, "C12": 50.1, "C13": 56.9, "C22": 106, "C23": 63.3, "C33": 166, "C44": 29.3, "C55": 28.7, "C66": 27.9, "C15": 9.2, "C25": -0.1, "C35": 7.5, "C46": 2.8}}, "structure": {"cell": {"a": 6.073, "b": 10.513, "c": 17.877, "beta": 90.46}, "sites": [["Ba", "4a", 0, 0, 0], ["Ba", "4a", 0.0042, -0.0027, 0.2283], ["Ba", "4a", 0.0137, 0.3365, 0.1156], ["Ba", "4a", 0.0079, 0.3164, 0.8825], ["Ba", "4a", 0.0249, 0.3458, 0.3451], ["Mo", "4a", 0.0117, 0.333, 0.5349], ["Mo", "4a", 0.4984, 0.1658, 0.1919], ["O", "4a", 0.2181, 0.4185, 0.6145], ["O", "4a", 0.2468, 0.2428, 0.4948], ["O", "4a", 0.234, 0.2732, 0.7454], ["O", "4a", 0.2493, 0.231, 0.2424], ["O", "4a", 0.2805, 0.098, 0.1085], ["O", "4a", 0.3033, 0.2594, 0.9726], ["O", "4a", 0.431, 0.4283, 0.364], ["O", "4a", 0.4908, 0.3153, 0.1175], ["O", "4a", 0.461, 0.0068, 0.2458], ["O", "4a", 0.4877, 0.0174, 0.9799]], "relaxed_in": "r²SCAN+U (U = 2.7 eV on Mo)", "starting_structure": "a guess, made by putting other elements into another crystal's structure, and relaxing or resizing it with learned potentials"}, "ground_state": {"method": "r²SCAN+U", "program": "dft", "energy_above_hull_meV_per_atom": 30, "magnetic_order": "antiferromagnetic"}, "notes_on_the_results": {"notes": ["Perturbation theory here doesn't take r²SCAN with spin, so the electronic permittivity, on which k² and g rest in part, is PBEsol+U's. HSE06 gave no electronic permittivity. One of its runs stopped before its end. So PBEsol stood in for HSE06, with a U of 4.38 eV on Mo. In our tests PBEsol+U's value was 8 to 34% above HSE06's in seven magnets, and 81% in one with a narrow gap, so it doesn't compare well with another crystal's in HSE06.", "The longitudinal e is largest in size along (x, y, z) = (0.97, 0.00, 0.25), at +1.01 C/m². Of that, −0.26 comes from the electrons with the atoms held, and +1.27 from the atoms' shifts.", "A plate's most nearly longitudinal thickness vibration has a coupling k² of up to 3.6%, with the plate's normal along (x, y, z) = (0.99, 0.00, 0.17). Along it, the static permittivity with the cell held is 26.0, and the stiffness against stretching is 115 GPa. A shear thickness vibration's k² is up to 5.7%, with the normal along (x, y, z) = (−0.92, 0.00, 0.39). Its motion is along (x, y, z) = (0.36, 0.00, 0.93), with an e of 0.68 C/m² in size and a stiffness at zero field of 35.5 GPa. The static permittivity along that normal is 24.3.", "In a film that its substrate holds in the plane, the transverse coefficient e₃₁,f, which is the charge on its faces for a stretch in the plane, is up to 1.06 C/m² in size, with the film's normal along (x, y, z) = (0.99, 0.00, 0.15). With that normal, e₃₁,f is −1.06 C/m² for a stretch along (x, y, z) = (−0.15, 0.00, 0.99), against −0.13 for one across that. Of the −1.06, +0.27 comes from the electrons with the atoms held, and −1.33 from the atoms' shifts. The harvesting figure e₃₁,f²/ε is up to 4.7 GPa, with the normal along (x, y, z) = (0.99, 0.00, 0.15), where the film's relative permittivity is 27.0.", "In size, the largest longitudinal d is 11.9 pC/N, along (x, y, z) = (0.96, 0.00, 0.26). The largest voltage coefficient g of a plate with electrodes on its faces, which is d over the free crystal's permittivity, both along its normal, is 48.2 mV m/N, along (x, y, z) = (0.96, 0.00, 0.28). The largest shear coefficient of any cut is 19.9 pC/N in size, with the field along (x, y, z) = (−0.94, 0.00, 0.33), and the shear in a plane that contains the field. The hydrostatic coefficient, which is the polarisation that an equal pressure on all sides gives, is 5.1 pC/N in size.", "For comparison, the crystal was relaxed again and calculated wholly in PBEsol, with a U of 4.38 eV on Mo. Its volume there is 2.5% smaller. Its gap on the k-mesh is then 1.45 eV. That gives a largest longitudinal e of 1.13 C/m² and d of 14.1 pC/N. That relaxation, and any run in PBEsol with phonons or Berry phases, count in this record's times, but not in its values.", "The remaining notes are on the crystal's structure and ground state.", "A U works against bonds between atoms of Mo or W, and favours moments in their place. In this crystal, atoms of Mo or W have moments, and their polyhedra share edges or faces. Not all such neighbours really bond. But if these do, their moments, their couplings and the gap may be false, and a form with shorter bonds may be more stable. An oxide may also seem much more stable than it is: of 36 with such moments, the U lowered the energy above the hull in 28, and by over 100 meV per atom in 11."]}, "run_times": {"this_property": ["r²SCAN+U finite-difference Γ-point phonons with their ground state (68 atoms, 16 k-points, spin-polarised): 5.7 h on 16 vCPUs (Intel Xeon).", "r²SCAN+U single point with Berry-phase polarisation, 112 runs (68 atoms, spin-polarised): from 1.7 min to 7.5 min (both of those: 30 k-points) on 16 vCPUs, summing to 8.2 h.", "HSE06 single point (68 atoms, 6 k-points, spin-polarised): 77 min on 16 vCPUs (Intel Xeon).", "HSE06 DFPT permittivity and Born charges with their ground state, unfinished (68 atoms, 6 k-points, spin-polarised): 10 h on 32 vCPUs (Intel Xeon).", "PBEsol+U single point, 4 runs (68 atoms, spin-polarised): from 33 s to 1.9 min (both of those: 36 k-points) on 16 vCPUs, summing to 4.6 min.", "PBEsol+U search for the lowest filling of the orbitals (68 atoms, 4 k-points, spin-polarised, light settings): 5.1 min on 16 vCPUs (Intel Xeon).", "PBEsol+U single point with band energies, 4 runs (68 atoms, 36 k-points, spin-polarised): from 77 s (bands at 16 k-points) to 4.6 min (bands at 37 k-points) on 16 vCPUs, summing to 12 min.", "PBEsol+U DFPT permittivity and Born charges with their ground state (68 atoms, 24 k-points, further k-points of its own for the field's response, spin-polarised): 7.0 min on 16 vCPUs (Intel Xeon).", "PBEsol+U relaxation (68 atoms, 12 k-points, spin-polarised, 12 steps): 97 s on 16 vCPUs (Intel Xeon).", "PBEsol+U DFPT Γ-point phonons, permittivity and Born charges with their ground state (68 atoms, 30 k-points, further k-points of its own for the field's response, spin-polarised): 3.1 h on 16 vCPUs (Intel Xeon).", "PBEsol+U single point with Berry-phase polarisation, 9 runs (68 atoms, 48 k-points, spin-polarised): 67 s to 3.8 min each on 16 vCPUs, summing to 19 min.", "Together these used 627 vCPU-hours."]}}